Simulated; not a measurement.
{"property": "formation energy and charge levels of a defect in a 2D semiconductor or insulator", "host": "monolayer SnSe₂ (1T)", "formula": "SnSe2", "defect": "an adatom of Pt", "symbol": "Pt_ad", "series": ["Adatoms on monolayer SnSe₂, with what is put in changing", "Monolayers with Pt as an adatom, with the host changing"], "method": "Plane-wave PAW DFT in our DFT code, on a free-standing monolayer that repeats only in its plane, with no symmetry and no vibrations. r²SCAN+rVV10 made 90 rough relaxations in a cell of 36 sites at one k-point, from different sites, remade bonds, random moves and net spins, and from the lowest neutral shapes among 120 relaxations in the learned potential PET-MAD and in another. r²SCAN+rVV10 relaxed the lowest few at each charge in the main cell of 108 sites at Γ, and HSE06, which has no dispersion here, relaxed the lowest few of those, and each charge's shape at the next. r²SCAN+rVV10 also tried HSE06's lowest. rev-vdW-DF2 relaxed only r²SCAN+rVV10's lowest, or failing that HSE06's. Each of these three functionals has its own lattice, which is held. Forces were brought under 0.025 eV/Å. The charges from −2 to +2 were tried. The screened hybrid is a single point on HSE06's structure. It is r²SCAN with a share of exact exchange that follows the sheet's calculated screening, from 10% at short range to 100% at long range. Spin–orbit coupling is only in the values that name it, which are single points with any moment along the normal. Each listed charge's lowest state in the main cell was tested by our DFT code's search for lower electronic states. A charged cell is corrected to a lone defect by our own form of the dielectric-slab correction (after Komsa and others, Phys. Rev. X 4, 031044), with r²SCAN+rVV10's static polarisabilities and the far atoms' potentials.", "lab_check_and_known_error": "This kind missed its lab check for levels, sites and ionisation energies, and passed it for the type of doping. The levels were measured by tunnelling in Mo and W dichalcogenides on substrates, while these sheets are free, and are themselves uncertain by 0.1 to 0.35 eV. With spin–orbit shifts added, HSE06's one-electron levels missed 21 measured depths by 0.30 eV on average (14% of the gap, against a mark of 10%), mostly by being shallower, and ordered 87% of clearly different pairs rightly. Its charge transition levels missed 12 by 0.29 eV (15%), the screened hybrid's by 0.27 (14%), and both ordered only 55% rightly. HSE06 had the measured type of doping in 24 of 26 cases, and the site, shape or spin in 10 of 14, some of them measured on thicker crystals, and two hosts' ionisation energies missed by 3% on average. Before doubtful measurements were set aside those were 25 of 29, 10 of 15 and, for three hosts, 6%. No formation energy was checked against a measurement. In r²SCAN+rVV10, and mostly in Mo and W dichalcogenides, a cell about twice as large moved formation energies and levels by 0.02 eV on average (under 1% of the mean energy or gap), though a shallow carrier's can move by 0.2. In that functional VASP repeated 49 formation energies to 0.02 eV on average (0.7% of their mean size), and 99 levels to under 0.01 eV (0.3% of the gap). In 59 cases from across this kind, a search with three times the starts found an HSE06 state that was over 0.1 eV lower (4% of a typical gap) at 10 of 195 charges, by up to 0.85 eV, though at none in a Mo or W dichalcogenide.", "definitions": "A defect counts as named while its guests stay near their sites and no other atom leaves its own by most of a bond. Other defects of the same atoms, such as swaps, weren't searched in full. Charge transition levels are thermodynamic, between the lowest shapes and spins found at each charge, and include the weakly screened energy of charging a sheet in vacuum. Of the band gaps, only the screened hybrid's and G₀W₀'s have that energy too, so a level just beyond another method's edge (a negative depth) can be inside a free sheet's gap. The screened hybrid's depths can be a few tenths of an eV too large, as its gap is mostly wider than G₀W₀'s and lacks spin–orbit coupling. A substrate or a dielectric would narrow the gap, and make donors and acceptors shallower. A carrier spreads over the cell if its mean weight on the outer half of the atoms is over 60% of that on all. A charge that is only such a carrier isn't counted, and a method that doesn't hold a charge has no value for its levels. A defect that is positive at mid-gap acts as a donor, and one that is negative as an acceptor, while a neutral one may still be a deep trap. There two charges are given where a level lies within 0.1 eV, and a neutral defect's spread carrier counts as given up. The screening length is 2π times the in-plane polarisability. One-electron levels are Kohn–Sham eigenvalues above that method's valence band, aligned by the far atoms with no charge correction. They're among the ten bands on either side of the last filled one, less those that spread over the cell. Without spin or spin–orbit coupling each holds two electrons. HSE06's solid reservoirs have r²SCAN+rVV10's cells, which are scaled to its own minimum unless they hold layers, chains or molecules. In a limit that is rich in one of the host's elements, the monolayer sets the other's, and no further compound is considered. A method in which the monolayer is unstable against its elements has no such limits. Heights count from the bent sheet, and nearest atoms are in Å from the defect's middle, with z along the normal. Moments are Hirshfeld's. A small v is a vacancy.", "notes": ["HSE06 suits metals poorly, so its formation energies that rest on metallic Pt are less sure, though the levels don't rest on that. In HSE06, r²SCAN+rVV10 and rev-vdW-DF2 that metal has a cohesion of about 4.9, 6.1 and 5.9 eV an atom.", "At the charge -1, r²SCAN+rVV10 didn't hold a further electron at the defect.", "At the charge -2, r²SCAN+rVV10 didn't hold a further electron at the defect."], "host_values": {"lattice_constants_Å": {"HSE06": [3.823], "r²SCAN+rVV10": [3.815], "rev-vdW-DF2": [3.848]}, "bonds_in_HSE06_Å": {"Sn–Se": [2.7]}, "band_gap_eV": {"HSE06": 1.52, "screened hybrid": 2.36, "r²SCAN+rVV10": 1.1, "rev-vdW-DF2": 0.71, "r²SCAN+rVV10 with spin–orbit coupling": 1.08, "G₀W₀ from r²SCAN, on HSE06's structure": 2.19}, "valence_band_from_the_vacuum_eV": {"HSE06": -6.58, "screened hybrid": -7.05, "r²SCAN+rVV10": -6.34, "rev-vdW-DF2": -6.17, "r²SCAN+rVV10 with spin–orbit coupling": -6.29}, "static_screening_length_in_r²SCAN+rVV10_Å": 57.8, "carriers_trapped_by_the_perfect_sheet": {"about": "In the same cells and methods, the sheet with no defect was searched for a pair of holes or of electrons that traps itself, from joined atoms and broken bonds, and in HSE06 for a single carrier, from a few distortions. A positive depth means that they are lower trapped than in the band, and a negative one that the state is metastable. No barrier to trapping was calculated, and none of this was checked against a measurement.", "states": [{"carriers": "two holes", "structure_in_HSE06": "Of the host's atoms, these have drawn together: Se–Se from 3.82 to 2.39 Å. Of the host's atoms, these have drawn apart: Se–Sn from 2.70 to 3.85 Å (×2). The sheet bends by 0.2 Å across the cell.", "transition": "(+2/0)", "above_the_valence_band_eV": {"HSE06": -0.08, "screened hybrid": 0.24, "r²SCAN+rVV10": -0.44}}]}, "formation_energy_eV_per_formula_unit": {"HSE06": -1.22, "r²SCAN+rVV10": -1.11, "rev-vdW-DF2": -0.81}}, "formation_energy_when_neutral_eV": {"caution": "Some of these results are doubtful; see the notes after them.", "from fcc Pt": {"HSE06": 0.27, "r²SCAN+rVV10": 0.69, "rev-vdW-DF2": 0.39}, "notes_on_the_results": {"caution": ["At the charge 0 the adatom has sunk in and pushed the atom under it towards the other face, nearly as a split interstitial, so this isn't a plain adatom's value."]}}, "energy_released_as_the_free_neutral_atom_joins_the_sheet_eV": {"HSE06": 4.59, "r²SCAN+rVV10": 5.42, "rev-vdW-DF2": 5.51}, "charge_with_the_Fermi_level_at_mid_gap": {"HSE06": "0", "screened hybrid": "0", "r²SCAN+rVV10": "0", "rev-vdW-DF2": "0"}, "charges_stable_within_the_gap": {"HSE06": [2, 1, 0], "screened hybrid": [2, 1, 0]}, "charge_transition_levels": [{"transition": "(+2/+1)", "caution": "Some of these results are doubtful; see the notes after them.", "from_the_vacuum_eV": {"HSE06": -6.28, "screened hybrid": -6.48, "r²SCAN+rVV10": -6.52, "rev-vdW-DF2": -6.46, "r²SCAN+rVV10 with spin–orbit coupling": -6.53}, "above_the_valence_band_eV": {"HSE06": 0.3, "screened hybrid": 0.56, "r²SCAN+rVV10": -0.18, "rev-vdW-DF2": -0.29, "r²SCAN+rVV10 with spin–orbit coupling": -0.23}, "below_the_conduction_band_eV": {"HSE06": 1.22, "screened hybrid": 1.8, "r²SCAN+rVV10": 1.29, "rev-vdW-DF2": 1.0, "r²SCAN+rVV10 with spin–orbit coupling": 1.31}, "notes_on_the_results": {"caution": ["At the charges +2 and +1 the adatom has sunk in and pushed the atom under it towards the other face, nearly as a split interstitial, so this isn't a plain adatom's value."]}}, {"transition": "(+1/0)", "caution": "Some of these results are doubtful; see the notes after them.", "from_the_vacuum_eV": {"HSE06": -5.98, "screened hybrid": -6.03, "r²SCAN+rVV10": -5.98, "rev-vdW-DF2": -6.04, "r²SCAN+rVV10 with spin–orbit coupling": -5.97}, "above_the_valence_band_eV": {"HSE06": 0.6, "screened hybrid": 1.02, "r²SCAN+rVV10": 0.36, "rev-vdW-DF2": 0.13, "r²SCAN+rVV10 with spin–orbit coupling": 0.32}, "below_the_conduction_band_eV": {"HSE06": 0.93, "screened hybrid": 1.34, "r²SCAN+rVV10": 0.75, "rev-vdW-DF2": 0.58, "r²SCAN+rVV10 with spin–orbit coupling": 0.76}, "notes_on_the_results": {"caution": ["At the charges +1 and 0 the adatom has sunk in and pushed the atom under it towards the other face, nearly as a split interstitial, so this isn't a plain adatom's value."]}}], "agreement_of_the_methods": "HSE06, r²SCAN+rVV10 and rev-vdW-DF2 agree on the sign of the formation energy from the elements, and span 0.42 eV, or 61% of the largest. HSE06, screened hybrid, r²SCAN+rVV10 and rev-vdW-DF2 agree on its charge at mid-gap. From the vacuum, the 4 functionals' (+2/+1) levels span 0.24 eV, or 16% of HSE06's gap. From the vacuum, the 4 functionals' (+1/0) levels span 0.06 eV, or 4% of HSE06's gap.", "states": [{"charge": 2, "method": "HSE06", "net_spin_μB": 0, "structure": "One Se lies 0.37 Å outwards and 1.22 Å sideways from a site of Se, with 1 Pt at 2.52 Å and 2 Sn at 2.70 Å. From it, that site's other neighbours are 1 Sn at 4.22 Å. One Pt lies 0.18 Å beyond the sheet's outer plane of atoms, in a hollow, with 4 Se at 2.43 (×2) and 2.52 (×2) Å and 1 Sn at 2.62 Å. Of the host's atoms, these have drawn apart: Se–Sn from 2.70 to 3.70 Å (×2).", "Bader_charges_e": ["Se -0.46", "Pt -0.08"], "one_electron_levels_in_the_gap_eV": {"HSE06": [], "r²SCAN+rVV10 with spin–orbit coupling": []}, "charge_correction_eV": 2.21, "nearest_atoms": ["Se 0.00 -0.43 1.96", "Pt 0.00 2.08 1.69", "Se 2.41 1.76 1.77", "Se -2.41 1.76 1.77", "Se 0.00 4.60 1.47", "Sn 0.00 2.92 -0.79", "Sn 2.04 -0.42 0.20", "Sn -2.04 -0.42 0.19", "Sn 0.00 -4.09 -0.15", "Se 1.84 -2.62 -1.35", "Se -1.84 -2.62 -1.35", "Se 0.00 0.50 -1.57", "Se -1.85 -4.93 1.58", "Se 1.85 -4.93 1.58", "Se -3.90 -1.66 1.66", "Se 3.90 -1.67 1.67"], "next_states_found": [{"higher_by_eV": {"HSE06": 0.52}, "net_spin_μB": 0, "structure": "One Pt lies 0.09 Å beyond the sheet's outer plane of atoms, in line with a site of Sn along the normal, with 3 Se at 2.37 (×2) and 2.40 Å and 1 Sn at 2.56 Å. Of the host's atoms, these have drawn apart: Se–Sn from 2.70 to 3.38 Å, Se–Sn from 2.70 to 3.64 Å and Se–Sn from 2.70 to 3.66 Å. The sheet bends by 0.2 Å across the cell."}, {"higher_by_eV": {"HSE06": 0.65}, "net_spin_μB": 2, "structure": "One Pt lies 0.12 Å beyond the sheet's outer plane of atoms, in line with a site of Sn along the normal, with 3 Se at 2.39 Å and 1 Sn at 2.55 Å. Of the host's atoms, these have drawn apart: Se–Sn from 2.70 to 3.56 Å (×3)."}]}, {"charge": 1, "method": "HSE06", "net_spin_μB": 1, "structure": "One Pt lies 0.11 Å beyond the sheet's outer plane of atoms, in line with a site of Sn along the normal, with 3 Se at 2.40 (×2) and 2.46 Å and 1 Sn at 2.52 Å. Of the host's atoms, these have drawn apart: Se–Sn from 2.70 to 3.41 Å, Se–Sn from 2.70 to 3.60 Å and Se–Sn from 2.70 to 3.61 Å.", "largest_moments_μB": ["Pt 0.40", "Se 0.20", "Se 0.06", "Se 0.06"], "Bader_charges_e": ["Pt -0.21"], "one_electron_levels_in_the_gap_eV": {"HSE06": ["0.17: up, filled, 79% on Se, 12% on Pt, 9% on Sn", "0.29: up, filled, 72% on Se, 19% on Pt, 9% on Sn", "0.20: down, filled, 78% on Se, 13% on Pt, 9% on Sn", "1.20: down, empty, 58% on Se, 26% on Pt, 16% on Sn"], "r²SCAN+rVV10 with spin–orbit coupling": ["0.19 (×2): filled", "0.29: filled", "0.70: empty"]}, "charge_correction_eV": 0.58, "nearest_atoms": ["Pt 0.00 0.00 1.58", "Se 0.31 2.38 1.68", "Se -1.91 -1.45 1.68", "Se 2.13 -1.23 1.61", "Sn 0.17 -0.10 -0.94", "Se -1.91 1.10 -1.71", "Sn -1.72 3.27 0.07", "Sn -3.70 -0.15 0.06", "Se -3.59 2.07 1.59", "Se 2.24 1.10 -1.75", "Se 0.17 -2.49 -1.75"], "next_states_found": [{"higher_by_eV": {"HSE06": 0.32}, "net_spin_μB": 1, "structure": "One Se lies 0.38 Å outwards and 1.20 Å sideways from a site of Se, with 1 Pt at 2.52 Å and 2 Sn at 2.70 Å. From it, that site's other neighbours are 1 Sn at 4.20 Å. One Pt lies 0.21 Å beyond the sheet's outer plane of atoms, in a hollow, with 4 Se at 2.43 (×2) and 2.52 (×2) Å and 1 Sn at 2.65 Å. Of the host's atoms, these have drawn apart: Se–Sn from 2.70 to 3.70 Å (×2)."}]}, {"charge": 0, "method": "HSE06", "net_spin_μB": 0, "structure": "One Pt lies 0.11 Å beyond the sheet's outer plane of atoms, in line with a site of Sn along the normal, with 3 Se at 2.42 Å and 1 Sn at 2.49 Å. Of the host's atoms, these have drawn apart: Se–Sn from 2.70 to 3.50 Å and Se–Sn from 2.70 to 3.51 Å (×2).", "Bader_charges_e": ["Pt -0.31"], "one_electron_levels_in_the_gap_eV": {"HSE06": ["0.53 (×2): filled, 65% on Se, 24% on Pt, 11% on Sn"], "r²SCAN+rVV10 with spin–orbit coupling": ["0.44 (×2): filled", "0.51 (×2): filled"]}, "nearest_atoms": ["Pt 0.00 0.00 1.61", "Se 2.10 -1.21 1.66", "Se 0.00 2.42 1.66", "Se -2.10 -1.22 1.66", "Sn 0.01 -0.01 -0.88", "Se -2.07 1.19 -1.71", "Se 2.08 1.19 -1.71", "Se 0.01 -2.40 -1.71", "Sn -1.90 3.36 0.05", "Sn 1.91 3.36 0.05", "Sn -3.87 -0.04 0.05", "Sn 3.88 -0.04 0.06", "Sn -1.96 -3.34 0.05", "Sn 1.97 -3.34 0.06"], "next_states_found": [{"higher_by_eV": {"HSE06": 0.54}, "net_spin_μB": 2, "structure": "One Pt lies 0.11 Å beyond the sheet's outer plane of atoms, in line with a site of Sn along the normal, with 3 Se at 2.40 (×2) and 2.46 Å and 1 Sn at 2.53 Å. Of the host's atoms, these have drawn apart: Se–Sn from 2.70 to 3.42 Å and Se–Sn from 2.70 to 3.60 Å (×2)."}]}], "lowest_neutral_shapes_of_the_search": [{"method": "r²SCAN+rVV10, roughly, in the small cell", "above_the_lowest_eV": 0.0, "net_spin_μB": 0, "structure": "One Pt lies 0.10 Å beyond the sheet's outer plane of atoms, in line with a site of Sn along the normal, with 3 Se at 2.42 Å and 1 Sn at 2.49 Å. Of the host's atoms, these have drawn apart: Se–Sn from 2.71 to 3.51 Å (×2) and Se–Sn from 2.71 to 3.57 Å."}, {"method": "r²SCAN+rVV10, roughly, in the small cell", "above_the_lowest_eV": 1.25, "net_spin_μB": 0, "structure": "One Pt lies 0.25 Å beyond the sheet's outer plane of atoms, in a hollow, with 4 Se at 2.41, 2.45, 2.53 and 2.55 Å and 1 Sn at 2.65 Å. Of the host's atoms, these have drawn apart: Se–Sn from 2.71 to 3.61 Å, Se–Sn from 2.71 to 3.75 Å and Se–Sn from 2.71 to 4.13 Å."}, {"method": "r²SCAN+rVV10, roughly, in the small cell", "above_the_lowest_eV": 1.64, "net_spin_μB": 0, "structure": "One Pt lies 1.28 Å beyond the sheet's outer plane of atoms, in line with a site of Se on the sheet's far side along the normal, with 3 Se at 2.42 (×2) and 2.44 Å."}], "run_times": ["r²SCAN+rVV10 single point in our DFT code (36 atoms): 18 s on 4 vCPUs (AMD EPYC).", "r²SCAN+rVV10 rough relaxations of the search, up to eight in turn, in our DFT code, 15 runs (37 atoms): 60 to 1,000 s each on 4 vCPUs (AMD EPYC 9755).", "relaxations with a learned potential, and not DFT (37 atoms): 3 s on one shared H100.", "relaxations with the learned potential PET-MAD, and not DFT (37 atoms): 113 s on 16 vCPUs (AMD EPYC).", "r²SCAN+rVV10 single point in our DFT code, 5 runs (108 to 109 atoms): 64 to 310 s each on 16 vCPUs (AMD EPYC, Intel Xeon 6975P-C).", "r²SCAN+rVV10 relaxation in our DFT code, 10 runs (109 atoms): 220 to 691 s each on 16 vCPUs (AMD EPYC 9755, Intel Xeon 6975P-C).", "HSE06 single point in our DFT code (108 atoms): 14 s on one H200.", "HSE06 relaxation in our DFT code, 9 runs (109 atoms): 14 to 26 s each on one H100.", "HSE06 search for a lower electronic state in our DFT code, 3 runs (109 atoms): 38 to 47 s each on one H100.", "r²SCAN+rVV10 search for a lower electronic state in our DFT code, in which at least one calculation stopped for want of memory (109 atoms): 500 s on 16 vCPUs (Intel Xeon 6975P-C).", "r²SCAN+rVV10 search for a lower electronic state in our DFT code (109 atoms): 19 s on one H100.", "screened hybrid single point in our DFT code (108 atoms): 58 s on one H200.", "screened hybrid single point with a search for a lower electronic state in our DFT code, 3 runs (109 atoms): 73 to 179 s each on one H100.", "rev-vdW-DF2 single point in our DFT code (108 atoms): 47 s on 16 vCPUs (AMD EPYC).", "rev-vdW-DF2 relaxation with a search for a lower electronic state in our DFT code, 3 runs (109 atoms): 164 to 370 s each on 16 vCPUs (AMD EPYC 9755, Intel Xeon 6975P-C).", "r²SCAN+rVV10 spin–orbit single point in our DFT code (108 atoms): 20 s on one H200.", "r²SCAN+rVV10 spin–orbit single point with a search for a lower electronic state in our DFT code, 3 runs (109 atoms): 28 to 53 s each on one H100.", "r²SCAN+rVV10 search for a lower electronic state in our DFT code, 2 runs (109 atoms): 560 to 952 s each on 16 vCPUs (AMD EPYC 9755, Intel Xeon 6975P-C)."]}